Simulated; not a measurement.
{"formula": "C2H10CdCl4N2", "space_group": "P2_1/c", "property": "surface energy and band edges", "of": {"face": "(1 0 0)", "terminations": ["H, with 2 H at 0.67 Å beneath it as cut", "Cl, with Cd at 0.34 Å beneath it as cut"]}, "method": {"name": "r²SCAN+rVV10 on a slab, with HSE06 for the band edges that are marked so", "program": "dft", "known_error": "In our tests on ten faces, ionisation energies were on average 0.4 eV off in HSE06 and 0.8 in r²SCAN, and up to 1.1 and 1.7 too low (MgO), and seven faces' affinities 0.3 and 0.4 eV off on average, and up to 0.9 and 1.2; the surface energy is untested."}, "notes": ["The band edges are the crystal's own, and leave out the face's states in the gap, which either side may hold.", "Layers, chains or molecules can stay where the learned potential left them, with forces under the limit, so the outer atoms' moves are unsure.", "The cut breaks 3.8 Cd–Cl (2.58 Å) bonds per nm², besides 3.8 H–Cl (2.16 Å) contacts, for the two new faces together.", "The slab's two sides differ, so its energy and stress are their means, and any pair of numbers is in the order of the terminations.", "The slab is bare and stoichiometric. A learned potential (PET-OMat) chose its cut and starting positions, from which r²SCAN+rVV10 relaxed it, with its middle held. A reconstruction may have been missed.", "The remaining notes are on the crystal's structure and ground state.", "The gap in r²SCAN+rVV10 is typically 20 to 30% too narrow, by our tests."], "values": {"mean_surface_energy_J_per_m2": 0.4, "ionisation_energy_eV": [6.37, 7.53], "electron_affinity_eV": [2.39, 3.55], "ionisation_energy_hse06_eV": [6.88, 8.04], "electron_affinity_hse06_eV": [2.14, 3.3], "empty_surface_states_below_conduction_bottom_eV": 0.74, "mean_tensile_surface_stress_averaged_over_directions_N_per_m": 0.8, "outer_atoms_move_out_from_slab_middle_A": [{"H": -0.02}, {"Cl": 0.06}]}, "structure": {"cell": {"a": 8.602, "b": 7.313, "c": 7.235, "beta": 92.7}, "sites": [["N", "4e", 0.2823, 0.0192, 0.4725], ["H", "4e", 0.1923, 0.55, 0.0321], ["H", "4e", 0.2698, 0.4933, 0.8302], ["H", "4e", 0.2714, 0.1575, 0.5016], ["H", "4e", 0.4392, 0.6979, 0.0125], ["H", "4e", 0.4401, 0.535, 0.1944], ["Cd", "2a", 0, 0, 0], ["C", "4e", 0.4349, 0.5521, 0.0443], ["Cl", "4e", 0.0397, 0.7029, 0.2041], ["Cl", "4e", 0.2967, 0.0498, 0.0296]], "relaxed_in": "r²SCAN+rVV10", "starting_structure": "a measured one from the Crystallography Open Database", "slab": {"atoms": 114, "thickness_A": 25.8, "surface_cell": {"a": 7.23, "b": 7.31, "gamma": 90.0}}}, "ground_state": {"method": "r²SCAN+rVV10", "program": "dft", "energy_above_hull_meV_per_atom": 59, "magnetic_order": "none"}, "notes_on_the_results": {"notes": ["Another cut of this face gives 0.59 J/m²."]}, "run_times": {"this_property": ["The learned potential PET-OMat, first guess at the structure, which DFT may not use (38 atoms): 13 s on 4 vCPUs (AMD EPYC).", "The learned potential PET-OMat, screening and relaxations of candidate slabs, 4 runs: from 3.4 min (at most 128 atoms, 1 face) to 18 min (at most 128 atoms, 12 faces) on 16 vCPUs (AMD EPYC), summing to 34 min.", "r²SCAN+rVV10 relaxation in a fixed cell, 9 runs (cell with vacuum): from 24 s (76 atoms, 6 k-points, 5 steps) to 49 s (114 atoms, 6 k-points, 7 steps) on 16 vCPUs (AMD EPYC), summing to 5.8 min.", "r²SCAN+rVV10 single point, 17 runs: from 6 s (38 atoms, 36 k-points) to 33 s (114 atoms, 9 k-points, cell with vacuum) on 16 vCPUs, summing to 5.0 min.", "r²SCAN+rVV10 single point with band energies, 5 runs: from 6 s (38 atoms, 3×3×3 k-mesh, bands at 1 k-point) to 52 s (114 atoms, 9 k-points, bands at 20 k-points, cell with vacuum) on 16 vCPUs (AMD EPYC), summing to 3.1 min.", "r²SCAN+rVV10 single point with band energies (38 atoms, 12 k-points, bands at 1 k-point): 18 s on 4 vCPUs (Intel Xeon).", "HSE06 single point with band energies (38 atoms, 12 k-points, bands at 2 k-points): 17 s on 16 vCPUs (AMD EPYC).", "HSE06 single point, 4 runs (76 atoms, 4 k-points, cell with vacuum): 45 to 74 s each on 16 vCPUs (AMD EPYC), summing to 3.6 min.", "Together these used 14 vCPU-hours.", "These runs were for 5 cuts of its faces together."]}}